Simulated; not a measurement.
{"material": "amorphous SiO₂/largely crystalline HfO₂ with an oxide layer of 50% Nb and 50% W", "family": "dipole layers between amorphous silica and largely crystalline hafnia", "design": {"dopant": "W", "codopant": "Nb", "share": 50}, "added_cations_1e14_per_cm2": {"Nb": 3.63, "W": 3.63}, "method": "Learned potentials made this structure. NEP89 quenched the two films, and PET-MAD relaxed them, and then, with every mass set to 25 u, melted the middle of the stack at 5000 K, held it at 3200 K for 4.5 ps, cooled it to 1400 K in 9 ps and then to 100 K, and relaxed it. r²SCAN at 500 eV (PAW, Γ point, dipole correction) then relaxed it for up to 12 steps, towards 0.12 eV/Å. Atoms tagged 0 stayed where the potentials put them, and those tagged 2 moved as one body. The undoped stacks' and crystalline oxides' values were calculated beforehand in the DFT code, with the same PAW files. A threshold shift is the vacuum step of a blank, which is the same stack with a layer of HfO₂, less this stack's.", "check_against_measurements": "This method missed its check: for six elements, differences between mean shifts were 0.32 V off, where 0.25 was allowed and predicting no change gives 0.44. That supports a large change's direction, and not its size. The other quantities are unchecked. No measured shift was compared for Nb. No measured shift was compared for W.", "limits": "There is no silicon channel, gate metal or fixed charge, and the layer was put at the interface by hand. The potentials have no explicit long-range electrostatics. PET-MAD's energies favour large dipoles more than r²SCAN's do, so it probably exaggerates differences between layers. The slab's free faces can set its gap. The melt's height is fixed by an assumed volume for each oxide, which the added thickness mostly repeats.", "note": "This is one small glass. Its step scatters from glass to glass by 0.6 to 1.2 V, depending on the layer, so only the mean of many is a prediction. A state's shares are as the DFT code divides it among the atoms, and another division would give other shares.", "zero_of_the_shifts": "The blank only adds HfO₂ to HfO₂, which should shift nothing, yet its vacuum step lies 0.26 ± 0.05 V from that of the stack with no layer, for an unknown cause. So the zero of these shifts is unsure by about that much, and those from the blank were mostly more negative than the measured ones. This layer's mean shift is negative from the blank and positive from the stack with no layer, so the calculation doesn't show which way it moves a threshold.", "threshold_shift_of_all_cells_V": {"mean": -0.251, "standard_error": 0.067, "cells": 125, "mean_from_the_stack_with_no_layer": 0.015}, "r2SCAN": {"vacuum_step_hafnia_less_silica_eV": -1.684, "slab_gap_eV": 3.113, "highest_filled_state_shares": {"O": 0.96, "Si": 0.0, "Hf": 0.03, "W": 0.0, "Nb": 0.01}, "lowest_empty_state_shares": {"O": 0.39, "Si": 0.02, "Hf": 0.01, "W": 0.54, "Nb": 0.04}, "threshold_shift_V": 0.319, "largest_force_left_eV_per_angstrom": 0.111, "dopants": {"Nb": {"effective_coordination_number": 4.1, "oxygen_bond_angstrom": 1.886, "share_of_its_oxygens_on_Si": 0.0, "share_of_its_oxygens_on_Hf": 0.62}, "W": {"effective_coordination_number": 4.44, "oxygen_bond_angstrom": 1.836, "share_of_its_oxygens_on_Si": 0.4, "share_of_its_oxygens_on_Hf": 0.15}}, "Si_O_Si_bridges": 43, "oxygens_on_one_Si": 10, "O_O_bonds": 0}, "structure_from_the_learned_potentials": {"cell_angstrom": [10.5, 10.5, 30.0], "elements": "O O O O O Si Si O Si Si Si Si O O O O O O Si O O O Si O Si Si O Si Si O O O O O O Si O O O O Si O O O O Si Si Si O O O Si Si Si O O O O O O O Si O O O Si O O Si Si O O Hf O O O Hf Hf O O O O Hf O O Hf O O Hf O Hf O O O Hf O O O O O Hf Hf O O O O O O O Hf O O O O O O O Hf Hf Hf Hf O O O O O Hf O O Hf Hf O O Hf Hf O O Hf Hf O Hf Hf O O W O Nb O O O O O O O Nb O O O Nb O W W O W O O O O O O Nb O O O", "tags": "000111011101001011000011101100111010001100010100101011000010011110001111122112112121112111222211122221122222211211121122211122222212112112111221111111111111111111111111111111", "positions_angstrom": [[0.65, 7.372, 8.504], [7.923, 1.244, 8.733], [8.606, 9.774, 5.72], [1.89, 2.895, 13.129], [0.052, 2.683, 14.875], [7.539, 7.143, 9.856], [7.054, 9.508, 6.163], [7.465, 5.797, 10.743], [8.115, 2.815, 9.056], [6.397, 4.591, 10.687], [3.577, 5.791, 7.095], [0.743, 1.813, 16.061], [9.646, 9.429, 8.028], [1.666, 3.479, 5.168], [8.998, 7.776, 10.018], [0.365, 2.667, 7.266], [10.137, 3.708, 12.39], [3.068, 6.239, 11.203], [6.63, 6.561, 6.898], [2.725, 1.775, 6.79], [2.504, 6.864, 6.496], [7.392, 6.573, 8.343], [3.21, 3.176, 12.264], [0.48, 1.414, 11.098], [6.204, 9.67, 11.046], [6.426, 0.661, 8.47], [5.806, 0.298, 9.912], [9.781, 2.453, 11.428], [10.016, 9.482, 6.46], [9.395, 3.806, 5.395], [9.382, 3.074, 9.997], [6.794, 3.289, 9.843], [2.677, 0.028, 10.974], [0.58, 0.2, 6.277], [4.925, 9.712, 12.033], [1.262, 1.297, 7.279], [8.175, 3.65, 7.708], [7.003, 2.709, 5.469], [8.592, 1.725, 12.244], [5.05, 5.134, 9.981], [0.353, 3.848, 6.12], [1.536, 0.612, 8.708], [5.041, 6.431, 7.187], [4.037, 1.779, 12.34], [3.737, 4.37, 6.349], [3.656, 6.124, 12.731], [5.783, 1.675, 5.778], [3.136, 2.977, 5.784], [4.851, 0.239, 15.496], [4.432, 2.27, 5.051], [7.291, 9.527, 14.545], [7.929, 3.869, 6.122], [3.437, 5.129, 10.048], [1.26, 0.265, 10.27], [6.676, 9.743, 7.736], [6.801, 7.912, 5.993], [5.627, 1.62, 7.413], [6.175, 0.134, 5.336], [3.809, 4.484, 13.059], [0.434, 5.36, 6.736], [0.163, 8.031, 6.043], [10.197, 8.472, 9.223], [0.464, 9.371, 10.306], [2.711, 6.15, 16.747], [0.278, 7.655, 12.834], [0.928, 6.899, 6.949], [2.892, 5.455, 8.526], [7.207, 5.324, 6.011], [3.654, 0.18, 12.232], [0.59, 3.668, 13.688], [2.97, 3.684, 10.709], [10.469, 0.521, 16.695], [10.219, 2.158, 19.151], [1.516, 0.06, 22.936], [10.26, 8.166, 24.946], [6.234, 3.407, 14.737], [10.338, 7.458, 19.608], [3.263, 1.477, 23.419], [3.165, 1.256, 21.334], [9.832, 8.858, 20.928], [6.764, 0.107, 24.891], [7.482, 9.989, 11.976], [10.261, 6.725, 23.422], [6.858, 1.326, 21.291], [4.404, 8.382, 16.074], [1.792, 5.177, 20.916], [5.012, 7.84, 23.132], [4.886, 6.245, 18.671], [1.577, 10.349, 20.763], [8.603, 0.776, 19.334], [5.012, 9.313, 24.521], [8.523, 5.312, 22.937], [3.262, 0.108, 24.892], [8.509, 7.838, 23.135], [8.735, 6.403, 16.925], [1.619, 1.139, 19.231], [10.338, 5.292, 17.169], [6.758, 8.166, 24.949], [5.012, 2.591, 23.129], [6.764, 5.356, 24.891], [5.013, 4.063, 24.52], [0.772, 9.311, 17.216], [1.478, 6.227, 19.238], [10.265, 5.357, 24.896], [3.263, 5.358, 24.894], [3.263, 8.168, 24.947], [8.524, 0.06, 22.937], [1.515, 5.31, 22.937], [10.265, 0.106, 24.894], [1.596, 4.739, 17.768], [10.376, 1.079, 21.185], [8.513, 2.589, 23.134], [3.297, 6.499, 21.32], [9.756, 8.111, 17.746], [10.279, 6.084, 21.241], [1.512, 7.838, 23.136], [3.296, 3.6, 17.919], [3.22, 2.456, 19.459], [3.261, 6.728, 23.421], [6.76, 6.727, 23.422], [1.513, 9.313, 24.522], [6.736, 6.422, 21.314], [6.851, 7.478, 16.718], [1.176, 9.021, 19.2], [5.017, 0.064, 22.936], [10.264, 2.916, 24.944], [8.513, 9.312, 24.521], [6.761, 2.917, 24.945], [1.515, 2.588, 23.132], [1.515, 4.062, 24.521], [8.36, 10.2, 20.927], [3.265, 2.916, 24.946], [6.505, 9.357, 20.638], [7.08, 2.301, 19.362], [6.762, 1.479, 23.421], [8.648, 6.283, 19.132], [1.169, 3.656, 19.698], [8.516, 4.062, 24.521], [5.023, 5.566, 20.596], [3.546, 9.383, 20.632], [8.286, 5.17, 20.749], [10.264, 1.475, 23.42], [5.014, 5.313, 22.935], [7.724, 4.723, 16.511], [0.856, 7.096, 14.307], [6.808, 10.247, 17.424], [6.326, 9.208, 16.131], [5.214, 6.499, 12.975], [2.724, 6.884, 13.779], [9.839, 7.145, 15.319], [6.426, 8.234, 10.313], [9.842, 10.26, 13.73], [1.566, 8.638, 15.408], [2.983, 10.067, 13.593], [4.491, 6.586, 16.843], [7.679, 5.705, 14.033], [5.166, 5.587, 15.483], [2.722, 9.961, 17.221], [7.429, 2.912, 16.32], [8.901, 3.333, 20.187], [6.149, 4.996, 13.853], [8.268, 0.346, 13.526], [0.82, 2.796, 17.333], [3.2, 10.152, 15.472], [6.484, 4.115, 20.149], [6.128, 2.599, 17.546], [0.817, 5.17, 14.23], [8.001, 1.512, 14.94], [5.008, 1.326, 19.494], [8.664, 2.566, 17.755], [4.997, 10.448, 20.866], [2.174, 1.224, 15.468], [6.255, 4.084, 12.204], [3.568, 4.049, 20.68]]}, "structure_after_r2SCAN": {"cell_angstrom": [10.5, 10.5, 30.0], "elements": "O O O O O Si Si O Si Si Si Si O O O O O O Si O O O Si O Si Si O Si Si O O O O O O Si O O O O Si O O O O Si Si Si O O O Si Si Si O O O O O O O Si O O O Si O O Si Si O O Hf O O O Hf Hf O O O O Hf O O Hf O O Hf O Hf O O O Hf O O O O O Hf Hf O O O O O O O Hf O O O O O O O Hf Hf Hf Hf O O O O O Hf O O Hf Hf O O Hf Hf O O Hf Hf O Hf Hf O O W O Nb O O O O O O O Nb O O O Nb O W W O W O O O O O O Nb O O O", "tags": "000111011101001011000011101100111010001100010100101011000010011110001111122112112121112111222211122221122222211211121122211122222212112112111221111111111111111111111111111111", "positions_angstrom": [[0.65, 7.372, 8.504], [7.923, 1.244, 8.733], [8.606, 9.774, 5.72], [1.85, 2.932, 13.099], [-0.043, 2.692, 14.776], [7.529, 7.153, 9.852], [7.054, 9.508, 6.163], [7.458, 5.809, 10.744], [8.108, 2.816, 9.048], [6.388, 4.61, 10.663], [3.577, 5.791, 7.095], [0.612, 1.8, 15.963], [9.646, 9.429, 8.028], [1.666, 3.479, 5.168], [8.986, 7.791, 10.016], [0.365, 2.667, 7.266], [10.107, 3.744, 12.318], [3.03, 6.238, 11.174], [6.63, 6.561, 6.898], [2.725, 1.775, 6.79], [2.504, 6.864, 6.496], [7.392, 6.573, 8.343], [3.192, 3.192, 12.267], [0.463, 1.416, 11.091], [6.172, 9.668, 11.028], [6.426, 0.661, 8.47], [5.787, 0.303, 9.904], [9.765, 2.461, 11.389], [10.016, 9.482, 6.46], [9.395, 3.806, 5.395], [9.393, 3.078, 9.953], [6.795, 3.299, 9.84], [2.677, 0.065, 10.96], [0.58, 0.2, 6.277], [4.904, 9.733, 12.029], [1.262, 1.297, 7.279], [8.175, 3.65, 7.708], [7.003, 2.709, 5.469], [8.556, 1.746, 12.186], [5.045, 5.156, 9.958], [0.353, 3.848, 6.12], [1.536, 0.612, 8.708], [5.041, 6.431, 7.187], [4.014, 1.794, 12.383], [3.737, 4.37, 6.349], [3.598, 6.151, 12.704], [5.783, 1.675, 5.778], [3.136, 2.977, 5.784], [4.746, 0.294, 15.479], [4.432, 2.27, 5.051], [7.214, 9.576, 14.501], [7.929, 3.869, 6.122], [3.434, 5.128, 10.036], [1.252, 0.272, 10.265], [6.676, 9.743, 7.736], [6.801, 7.912, 5.993], [5.627, 1.62, 7.413], [6.175, 0.134, 5.336], [3.767, 4.517, 13.06], [0.434, 5.36, 6.736], [0.163, 8.031, 6.043], [10.196, 8.473, 9.223], [0.467, 9.372, 10.304], [2.631, 6.137, 16.668], [0.228, 7.652, 12.75], [0.928, 6.899, 6.949], [2.892, 5.455, 8.526], [7.207, 5.324, 6.011], [3.633, 0.199, 12.231], [0.534, 3.696, 13.628], [2.991, 3.68, 10.704], [10.343, 0.503, 16.587], [10.089, 2.088, 19.035], [1.403, -0.108, 22.819], [10.147, 7.998, 24.829], [6.109, 3.436, 14.683], [10.239, 7.348, 19.483], [3.15, 1.309, 23.302], [3.048, 1.137, 21.212], [9.679, 8.708, 20.808], [6.652, -0.061, 24.774], [7.461, 9.993, 11.939], [10.148, 6.558, 23.306], [6.736, 1.189, 21.172], [4.314, 8.42, 16.045], [1.686, 5.057, 20.803], [4.899, 7.672, 23.015], [4.79, 6.186, 18.589], [1.471, 10.263, 20.644], [8.515, 0.678, 19.224], [4.9, 9.145, 24.404], [8.411, 5.144, 22.82], [3.15, -0.06, 24.775], [8.396, 7.67, 23.018], [8.623, 6.403, 16.801], [1.483, 1.049, 19.111], [10.264, 5.334, 17.049], [6.646, 7.998, 24.832], [4.899, 2.424, 23.012], [6.651, 5.188, 24.774], [4.9, 3.895, 24.403], [0.644, 9.297, 17.136], [1.401, 6.137, 19.143], [10.152, 5.189, 24.779], [3.15, 5.19, 24.777], [3.15, 8.0, 24.83], [8.411, -0.108, 22.82], [1.402, 5.142, 22.82], [10.152, -0.062, 24.777], [1.493, 4.704, 17.644], [10.255, 0.941, 21.092], [8.4, 2.421, 23.017], [3.193, 6.366, 21.213], [9.628, 8.092, 17.667], [10.172, 5.969, 21.126], [1.399, 7.67, 23.019], [3.151, 3.494, 17.78], [3.096, 2.359, 19.318], [3.148, 6.56, 23.304], [6.647, 6.559, 23.306], [1.4, 9.145, 24.405], [6.624, 6.3, 21.202], [6.754, 7.512, 16.667], [1.069, 8.927, 19.107], [4.904, -0.104, 22.819], [10.152, 2.748, 24.827], [8.4, 9.144, 24.404], [6.648, 2.749, 24.828], [1.402, 2.421, 23.015], [1.402, 3.894, 24.404], [8.259, 10.087, 20.802], [3.152, 2.748, 24.829], [6.396, 9.244, 20.483], [6.956, 2.192, 19.243], [6.649, 1.311, 23.304], [8.553, 6.184, 19.005], [1.068, 3.558, 19.591], [8.403, 3.894, 24.404], [4.92, 5.446, 20.476], [3.435, 9.273, 20.502], [8.178, 5.069, 20.621], [10.151, 1.308, 23.303], [4.901, 5.145, 22.818], [7.631, 4.698, 16.478], [0.785, 7.118, 14.238], [6.726, 10.31, 17.344], [6.241, 9.245, 16.072], [5.157, 6.535, 12.931], [2.664, 6.914, 13.747], [9.746, 7.179, 15.213], [6.398, 8.23, 10.304], [9.79, 10.296, 13.705], [1.475, 8.655, 15.351], [2.924, 10.065, 13.563], [4.398, 6.611, 16.782], [7.601, 5.738, 14.031], [5.083, 5.625, 15.425], [2.589, 9.981, 17.178], [7.27, 2.906, 16.251], [8.79, 3.235, 20.097], [6.069, 5.035, 13.814], [8.216, 0.377, 13.475], [0.656, 2.78, 17.237], [3.106, 10.178, 15.445], [6.378, 4.008, 20.028], [5.967, 2.603, 17.48], [0.759, 5.189, 14.193], [7.911, 1.561, 14.857], [4.886, 1.215, 19.375], [8.512, 2.499, 17.671], [4.892, 10.322, 20.73], [2.067, 1.243, 15.406], [6.197, 4.11, 12.177], [3.466, 3.935, 20.545]]}, "run_times": ["melt and quench of 2 cells with the learned potential PET-MAD, 64 runs (174 atoms): 2,181 to 5,642 s each on 4 vCPUs (AMD EPYC, Intel Xeon).", "r²SCAN relaxation, 128 runs (174 atoms): 111 to 949 s each on 16 vCPUs (AMD EPYC, Intel Xeon).", "HSE06 single point, 4 runs (174 atoms): 442 to 530 s each on 16 vCPUs (AMD EPYC)."]}